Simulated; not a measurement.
{"formula": "KDy(C2O4)(SO4)·H2O", "space_group": "P2_1/c", "property": "orbital make-up of the electronic states", "method": {"name": "r²SCAN+rVV10, with Löwdin's projections of the states", "program": "our DFT code", "known_error": "In our tests on 61 crystals, our DFT code and VASP agreed within 0.05 eV on a centre and 1 point on a share nine times in ten, but another choice of orbitals often changes a share by 10 to 60% of itself, and typically moves a centre by 0.1 eV, or by 0.3 for an early metal's d and 0.7 for a metal's p."}, "notes": ["Our DFT code projects the states on free atoms' orbitals, made orthogonal by Löwdin's method, and our own script averages over energy, so counts and shares are approximate.", "A shell's centre is the mean energy of the middle 80% of its filled states, over all its element's atoms, and its marks are the means around their 10% and 90% points. Its count includes its share of the bonds, so a formally empty shell has one too.", "Energies are from the valence-band top, and states are counted down to −12 eV, or −17 for K 3p. A shell may have gaps between its marks, so its centre is a mean and needn't be a level. Weight in a distant band can pull a mark far out, and the centre too.", "The shares of the highest filled and the lowest empty state are means over any states that are degenerate with them. Those within 0.3 eV can differ, since a flatter band nearby can outweigh that state.", "The rest of the states lies in shells that aren't named, such as most elements' outer s, or in no orbital, as between the atoms. Most metals' empty p shells aren't projected on, so their neighbours' counts and shares take in part of that weight.", "The d shell of Dy is wide enough to take in part of the neighbours' states, so its weight in the filled states can be too high.", "The remaining notes are on the crystal's structure and ground state.", "Dy is calculated as trivalent, with its 4f electrons held in the core, so their moment and levels are left out. Its PAW file is pslibrary's, regenerated with an added f projector that was set by agreement with VASP.", "The gap in r²SCAN+rVV10 is usually too narrow, but the 4f levels that are left out, above all Pr's and Tb's, can really lie inside a wide gap, and make the real one narrower still."], "caution": "Some of these results are doubtful; see the notes after them.", "structure": {"cell": {"a": 6.497, "b": 8.448, "c": 14.424, "beta": 112.99}, "sites": [["K", "4e", 0.0375, 0.1515, 0.3027], ["Dy", "4e", 0.3304, 0.244, 0.5858], ["H", "4e", 0.0345, 0.4634, 0.4213], ["H", "4e", 0.2696, 0.0334, 0.9172], ["C", "4e", 0.3659, 0.5332, 0.733], ["C", "4e", 0.4113, 0.0376, 0.7791], ["S", "4e", 0.2636, 0.6655, 0.0274], ["O", "4e", 0.0531, 0.7427, 0.9611], ["O", "4e", 0.1767, 0.093, 0.945], ["O", "4e", 0.2167, 0.0521, 0.1707], ["O", "4e", 0.2466, 0.0069, 0.5034], ["O", "4e", 0.2626, 0.1278, 0.723], ["O", "4e", 0.3024, 0.689, 0.1336], ["O", "4e", 0.3481, 0.6089, 0.804], ["O", "4e", 0.3941, 0.554, 0.3449], ["O", "4e", 0.4502, 0.7364, 0.0073]], "relaxed_in": "r²SCAN+rVV10", "starting_structure": "a measured one from the Crystallography Open Database"}, "values": {"filled_shells": {"K 3p": {"electrons_per_atom": 6.0, "centre_eV": -11.13, "lower_mark_eV": -11.3, "upper_mark_eV": -10.9}, "Dy 5d": {"electrons_per_atom": 1.2, "centre_eV": -4.23, "lower_mark_eV": -7.8, "upper_mark_eV": -1.0}, "H 1s": {"electrons_per_atom": 0.4, "centre_eV": -7.17, "lower_mark_eV": -8.1, "upper_mark_eV": -4.6}, "C 2p": {"electrons_per_atom": 1.8, "centre_eV": -6.51, "lower_mark_eV": -10.8, "upper_mark_eV": -2.8}, "S 3p": {"electrons_per_atom": 1.2, "centre_eV": -5.88, "lower_mark_eV": -6.6, "upper_mark_eV": -3.7}, "O 2p": {"electrons_per_atom": 4.8, "centre_eV": -3.08, "lower_mark_eV": -7.0, "upper_mark_eV": -0.4}}, "shares_within_0.3_eV_of_the_valence_band_top_percent": {"O 2p": 96, "C 2p": 1, "Dy 5d": 1, "the rest": 2}, "shares_within_0.3_eV_of_the_conduction_band_bottom_percent": {"C 2p": 48, "O 2p": 42, "Dy 5d": 5, "H 1s": 1, "the rest": 5}, "shares_of_the_highest_filled_state_percent": {"O 2p": 99, "the rest": 1}, "shares_of_the_lowest_empty_state_percent": {"C 2p": 49, "O 2p": 38, "Dy 5d": 6, "H 1s": 1, "the rest": 6}}, "ground_state": {"method": "r²SCAN+rVV10", "program": "our DFT code", "energy_above_hull_meV_per_atom": 14, "magnetic_order_without_4f_moments": "none"}, "notes_on_the_results": {"notes": ["What a shell has below the lowest energy that is counted, as in the 2s bands of N, O and F, is left out, so its count can be short. That limit may run through a band here, so the marks and centres of C 2p may depend on it.", "The highest energy at which K 3p holds most of the states is −11.05 eV, and the next band begins 0.35 eV above that."]}, "run_times": {"this_property": ["Our DFT code, r²SCAN+rVV10 single point with density of states (64 atoms, 36 k-points, 315-point k-mesh for the density of states): 5.8 min on 16 vCPUs (Intel Xeon)."]}}